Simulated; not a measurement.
{"formula": "Cu2FeAsO6", "space_group": "P1", "property": "effective masses", "method": {"name": "r²SCAN+U without spin–orbit coupling or phonons, as the bare bands' conductivity masses, averaged over each edge's carriers at 300 K", "program": "The DFT code and BoltzTraP2 26.3.1"}, "notes": ["A carrier's mass is the harmonic mean over directions.", "The distance to the next band is the least at one k-point, among the states within 0.1 eV of the edge.", "The moments are held in their order, which a real crystal may have lost at 300 K. Another order, even of nearly the same energy, can halve or double a heavy mass.", "These masses can depend strongly on the U, and with the same U two codes differed by a quarter in one of our tests. Real carriers in such a crystal may hop as small polarons, which are left out.", "The remaining notes are on the crystal's structure and ground state.", "r²SCAN binds monovalent Cu in oxides too weakly against divalent Cu and the metal, by about 0.1 eV for each Cu atom in our test against measurement. So it makes Cu₂O unstable against CuO and Cu, though the real one is stable.", "r²SCAN+U can choose the wrong magnetic order, or give one to a crystal that really has none."], "caution": "Some of these results are doubtful; see the notes after them.", "values": {"electron_mass_mₑ": 15, "electron_masses_by_direction_mₑ": {"at 20° from [1−11]": 7.9, "at 15° from [11−1]": 20, "at 4° from [1−1−1]": 34}, "electron_density_of_states_mass_mₑ": 14, "effective_density_of_conduction_states_at_300_K_per_cm3": 1.4e+21, "distance_to_the_next_conduction_band_of_its_spin_eV": 0.16, "hole_mass_mₑ": 5.7, "hole_masses_by_direction_mₑ": {"at 17° from [1−11]": 2.6, "at 17° from [110]": 8.6, "at 7° from [1−1−1]": 28}, "hole_density_of_states_mass_mₑ": 6.5, "effective_density_of_valence_states_at_300_K_per_cm3": 4.2e+20, "distance_to_the_next_valence_band_of_its_spin_eV": 0.14}, "structure": {"cell": {"a": 4.975, "b": 5.032, "c": 5.251, "alpha": 65.07, "beta": 62.46, "gamma": 60.73}, "sites": [["Cu", "1a", 0, 0, 0], ["Cu", "1a", 0.4921, 0.4928, 0.5268], ["Fe", "1a", 0.2091, 0.2179, 0.3807], ["As", "1a", 0.6939, 0.7022, 0.91], ["O", "1a", 0.0596, 0.7973, 0.7101], ["O", "1a", 0.3337, 0.5888, 0.1964], ["O", "1a", 0.423, 0.0446, 0.7225], ["O", "1a", 0.5984, 0.9301, 0.1666], ["O", "1a", 0.7968, 0.4544, 0.6879], ["O", "1a", 0.906, 0.3305, 0.1799]], "relaxed_in": "r²SCAN+U (U = 2.5 eV on Fe)", "starting_structure": "a calculated one from the Alexandria database"}, "ground_state": {"method": "r²SCAN+U", "program": "dft", "energy_above_hull_meV_per_atom": 99, "magnetic_order": "antiferromagnetic"}, "notes_on_the_results": {"notes": ["The gap of these bands, 0.64 eV, is well under HSE06's, 2.72, but HSE06 can overstate the gaps of such compounds, so either may be the nearer.", "The magnetic cell is twice as large as the crystal's primitive cell. That folds the bands, so the next band can be the same one, brought from another wavevector.", "The remaining notes are on the crystal's structure and ground state.", "The crystal's relaxation began in space group R3 with 10 atoms in the primitive cell, and didn't keep that symmetry.", "Against the structure on which the magnetic orders were first compared, the lowest one's relaxation strains the crystal by up to 3.8% and shifts atoms by up to 0.11 Å.", "The crystal has moments on Cu, which has no U, and in our tests on such compounds the gap in r²SCAN+U was typically a third of HSE06's."], "on_the_method": {"known_error": "We have no test on magnets or on bands as narrow as its electrons' and holes', whose masses depend strongly on the functional and the U, and whose real carriers often hop as small polarons."}}, "run_times": {"this_property": ["r²SCAN+U single point with band energies, 5 runs (20 atoms, 216 k-points, spin-polarised): from 34 s (bands at 1 k-point) to 2.0 min (bands at 320 k-points) on 16 vCPUs (AMD EPYC), summing to 7.2 min.", "BoltzTraP2, band interpolation and Boltzmann transport (20 atoms, 10 bands, 392 irreducible k-points): 7 s on 4 vCPUs (AMD EPYC).", "Together these used 1.9 vCPU-hours."]}}